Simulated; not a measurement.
{"formula": "LaAsO4", "space_group": "I4_1/a", "property": "vacancy", "of": {"defect": "O vacancy", "charge": 0}, "method": {"name": "r²SCAN supercell, relaxed in a fixed cell", "program": "dft", "known_error": "In 25 pure metals the vacancy's energy was 0.3 eV from the measured one on average and up to 1.1 eV off, and O's in twelve oxides 0.8 eV and up to 1.9; no alloy or metallic compound was checked, and of magnetic compounds only two oxides, whose O vacancies were 0.3 and 0.9 eV too high."}, "notes": ["It is in a supercell of 60 atoms that repeats every 10.1 Å.", "In the compound the chemical potential of O is at most its element's, and wherever it is lower, the vacancy costs less by as much.", "Only the neutral defect was calculated, though in a crystal with a gap a charged one may cost less.", "The remaining notes are on the crystal's structure and ground state.", "A real form can lie above another if it is made at high pressure or temperature. DFT can also misrank two forms, as r²SCAN puts rutile above anatase, and hcp Co above bcc.", "The gap in r²SCAN is typically 20 to 30% too narrow, by our tests."], "caution": "The crystal's structure or ground state is in some doubt; see the notes after the results.", "structure": {"origin_choice": 2, "cell": {"a": 5.189, "c": 11.881}, "sites": [["La", "4a", 0, 0.25, 0.125], ["As", "4b", 0, 0.25, 0.625], ["O", "16f", 0.129, 0.0061, 0.7014]], "relaxed_in": "r²SCAN", "starting_structure": "a calculated one from the Materials Project"}, "values": {"formation_energy_with_its_atom_put_in_its_element_eV": 3.03, "the_same_with_no_atom_moved_eV": 3.8, "element_as": "O₂ molecules", "change_of_net_moment_muB": 0.0}, "ground_state": {"method": "r²SCAN", "program": "dft", "energy_above_hull_meV_per_atom": 8, "magnetic_order": "none"}, "notes_on_the_results": {"notes": ["Relaxing moves the nearest atom, As, by 0.17 Å inwards.", "The crystal's gap in r²SCAN is 4.95 eV, and the vacancy leaves 2.0 electrons in it, about 1.1 eV above the valence band. Further filled levels lie up to about 0.2 eV above the valence band.", "A learned potential (PET-OMat) gave DFT its first guess, and found no other low minimum by pushing the atoms around this vacancy.", "The remaining notes are on the crystal's structure and ground state.", "The crystal lies 8 meV per atom above another structure of this formula, one from the Materials Project in space group P2_1/c."]}, "run_times": {"this_property": ["The learned potential PET-OMat, relaxations of a supercell with a vacancy (59 atoms, 1 defect position): 64 s on 16 vCPUs (AMD EPYC).", "r²SCAN relaxation in a fixed cell, 2 runs (2×2×2 k-mesh): 22 s (60 atoms, 5 steps) and 25 s (59 atoms, 7 steps) on 16 vCPUs (AMD EPYC).", "r²SCAN single point, 4 runs (59 atoms): from 14 s (2×2×2 k-mesh) to 37 s (3×3×3 k-mesh) on 16 vCPUs (AMD EPYC), summing to 94 s.", "r²SCAN single point, 2 runs (12 atoms): 7 s (40 k-points) and 9 s (135 k-points) on 4 vCPUs (AMD EPYC).", "Together these used 56 vCPU-minutes.", "Its runs, timed or not, include those on the perfect crystal, but not any shared ones behind its element's energy."]}}